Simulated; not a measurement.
{"property": "adsorption energy", "adsorbate": "SiMe3Cl", "adsorbate_name": "chlorotrimethylsilane", "adsorbate_formula": "C3H9ClSi", "surface": "bare NiO(100)", "series": ["Adsorption of SiMe3Cl on bare oxides, changing the oxide"], "definition": "The energy of the slab with one adsorbate, less those of the relaxed clean slab and the free adsorbate, so that a negative one means binding. It has no zero-point, thermal or spin–orbit term.", "method": "Plane-wave PAW DFT in our DFT code, with a dipole correction and Gaussian smearing of 0.01 eV, extrapolated to none. r²SCAN+rVV10 relaxed the slabs at a cutoff of 570 eV with the Γ point. rev-vdW-DF2, RPBE-D3 and HSE06-D3 are self-consistent single points on those structures, at 510 eV. D3 is the dftd3 library's, with zero damping for RPBE and Becke–Johnson damping for HSE06. VASP 6.6.1 repeated the main single points at 600 eV, from two starts of the spins and with a free moment. The free adsorbate is in a box, at Γ, relaxed from a conformer that the learned potential OrbMol chose. Our DFT code's cutoffs are the middle of a smooth edge, and its single points have its search for lower electronic states. Its runs with the adsorbate are spin-polarised, with a free moment.", "slab": "The slab was cut from the bulk crystal, with 3 planes, of which the lowest is held. Its (111) planes of Ni have opposed moments, and the lattice is cubic, at that state's relaxed volume. Its back is bare and relaxed. Its cell has 48 Ni and 48 O, and one adsorbate on one side, which is 0.73 per nm².", "search": "The learned potential PET-MAD with D3, the learned potential PET-OMat with D3 and another learned potential proposed poses from 320 starts and 96 further moves. DFT took a few steps in 10 trials, and went on to relax 4. The search was for the whole molecule, and didn't look for its reactions, whose products may lie much lower. Starts were put in contact, so a barrier may lie between the gas and a structure here.", "known_errors": "Against 25 measured energies of small molecules on bare MgO, TiO₂ and ZnO, r²SCAN+rVV10 passed our check. It missed them by 0.12 eV on average (20% of their mean), always binding too strongly, and changes between like cases by 0.08 eV (23%). The other methods' errors in the energies were 9% in rev-vdW-DF2, 17% in RPBE-D3, 24% in HSE06-D3 and 19% in ωB97M-V. None of those adsorbates had Cl or Si, so this case counts as unchecked. In 76 adsorptions of molecules on silicon and, less often, its oxide and nitride, mostly weak ones, the mean differences from our values corrected to CCSD(T) were 8% (0.05 eV) for r²SCAN+rVV10, 10% for rev-vdW-DF2, 12% for ωB97M-V, 15% for RPBE-D3 and 17% for HSE06-D3. In 70 random cases, two searches that were at least as thorough as this one differed by over 0.05 eV in five (by up to 1.2 eV, or about 50%), and in a sixth only one of them found a minimum with the molecule whole. So a lower structure is missed in a few per cent or more. In 25 cases, 1.3 to 2 times the area moved the energy by 0.02 eV on average (1%), and 0.19 at most. In 27 cases on nine crystalline faces, a slab half as thick again moved it by 0.01 eV on average (1%) and 0.08 at most, but on rutile TiO₂(110) the thickness moved it by up to 0.3 eV (12%).", "notes": ["No Hubbard U is applied to Ni."], "adsorption_energy_eV": {"r²SCAN+rVV10": -0.79, "rev-vdW-DF2": -0.63, "RPBE-D3": -0.69, "HSE06-D3": -0.79, "r²SCAN+rVV10 in VASP": -0.8}, "agreement": "The 4 functionals agree on the sign. They span 0.16 eV, or 20% of r²SCAN+rVV10's value.", "log10_of_the_desorption_rate_per_s": {"about": "Only an estimate, which takes the binding energy for the barrier. Its prefactor of 1e16 per second is assumed, and could be off by two or three powers of ten. Each 0.1 eV of error in the energy is about another, and r²SCAN+rVV10 mostly binds too strongly, so the true rate is probably higher, and may lie outside the range. A reaction may come first.", "150 °C": {"r²SCAN+rVV10": 7, "range_over_the_functionals": [7, 8]}, "300 °C": {"r²SCAN+rVV10": 9, "range_over_the_functionals": [9, 10]}}, "in_r²SCAN+rVV10": {"geometry": {"about": "A bond here is a distance within 0.4 Å of the sum of two covalent radii, or 0.3 Å with H.", "binding": "Its Cl is bonded to 1 Ni of the surface.", "bonds_to_the_surface": {"adsorbate Cl (which had bonds to 1 Si) to surface Ni (which had bonds to 5 O)": {"ang": [2.51], "bond_index_ICOBI": [0.16]}}, "height_of_its_lowest_Cl_over_the_outermost_Ni_and_O_ang": 2.57, "its_most_changed_bonds_free_and_adsorbed_ang": {"Si–Cl": [[2.081, 2.11]]}, "largest_move_in_the_slab_but_for_H_ang": {"Ni": 0.08}, "shortest_distance_to_its_periodic_images_ang": 7.87}, "parts_of_the_energy_eV": {"straining_the_slab": 0.04, "straining_the_adsorbate": 0.06, "joining_the_two_in_those_shapes": -0.89}, "rVV10's_term_within_the_whole_eV": -0.42, "bader_charges_e": {"net_on_the_adsorbate's_atoms": 0.03, "at_its_closest_bonds_before_and_after": {"adsorbate Cl (which had bonds to 1 Si)": [-0.81, -0.77], "surface Ni (which had bonds to 5 O)": [1.25, 1.26]}}, "dipole_of_the_free_adsorbate_debye": 2.26, "shift_of_the_vacuum_level_on_adsorption_eV": -0.59, "moments_muB": {"free_adsorbate": 0.0, "clean_slab": 0.0, "slab_with_the_adsorbate": 0.0, "of_which_on_the_adsorbate_by_hirshfeld": 0.04, "sum_of_the_slab's_atoms'_sizes_clean_and_covered": [77.9, 77.9]}, "other_relaxed_structures": [{"binding": "Its H is near enough to the surface's Ni for a long or partial bond.", "closest_bonds": ["adsorbate H (which had bonds to 1 C) to surface Ni (which had bonds to 5 O), 2.22 Å"], "energy_from_the_same_zero_eV": -0.6}], "structure": {"about": "In Å, from the slab's nearest atom, with z along the outward normal.", "cell_ang": [[11.737, 0.0, 0.0], [0.0, 11.737, 0.0], [0.0, 0.0, 25.0]], "adsorbate": ["Si 0.89 -1.59 3.56", "C 2.72 -1.80 3.29", "H 3.27 -1.06 3.88", "H 3.05 -2.79 3.60", "H 2.99 -1.65 2.24", "C 0.43 -1.81 5.34", "H 0.91 -1.04 5.95", "H -0.64 -1.73 5.49", "H 0.75 -2.78 5.72", "C 0.22 0.01 2.87", "H -0.79 -0.14 2.46", "H 0.14 0.77 3.65", "H 0.87 0.42 2.09", "Cl -0.09 -3.17 2.57"], "nearest_atoms_of_the_slab": ["Ni 0.00 0.00 0.00", "O 1.48 1.47 0.01", "Ni 0.01 -2.94 0.07", "Ni 2.94 -2.94 -0.01", "O 4.41 -1.47 0.01", "O 1.49 -1.46 0.01", "Ni 2.95 0.00 -0.02", "O -1.47 -1.46 0.00", "O -1.46 1.47 0.01", "O -1.47 -4.42 -0.01", "O 1.49 -4.42 -0.01", "Ni -2.93 0.00 -0.01", "Ni 0.00 2.94 -0.01", "Ni 0.01 -5.87 -0.01", "O 4.41 -4.40 0.01", "Ni -2.92 -2.94 -0.01", "Ni 5.88 -2.94 -0.01", "Ni 2.94 2.94 -0.01"]}}, "orbital_levels_from_the_vacuum_eV": {"about": "A thin slab's edges differ from a thick crystal's, and may be those of either face. An empty level within 1.2 eV of the vacuum is left out.", "r²SCAN+rVV10": {"clean_slab_over_the_whole_zone": {"highest_filled": -4.78, "lowest_empty": -2.9}, "free_adsorbate": {"highest_filled": -7.3}, "with_the_adsorbate_on_the_mesh": {"highest_filled": -4.19, "lowest_empty": -2.32, "shares_of_those_on_the_adsorbate": [0.0, 0.01]}}, "HSE06": {"clean_slab_over_the_whole_zone": {"highest_filled": -5.59, "lowest_empty": -2.0}, "free_adsorbate": {"highest_filled": -7.95}, "with_the_adsorbate_on_the_mesh": {"highest_filled": -5.05, "lowest_empty": -1.47, "shares_of_those_on_the_adsorbate": [0.0, 0.09]}}}, "runs_below": "They are those on the slab with its adsorbate, and any that ran out of memory. The references' had like inputs, and are left out with their warnings. The first steps were stopped after six on purpose, which our DFT code can call a failure.", "run_times": ["relaxations with a learned potential, and not DFT (110 atoms): 35 s on one shared H100.", "search for poses with the learned potential PET-MAD-S 1.6.0 and D3 (110 atoms): 922 s on 16 vCPUs (Intel Xeon).", "search for poses with the learned potential PET-OMat-S 1.0.0 and D3 (110 atoms): 669 s on 16 vCPUs (AMD EPYC).", "r²SCAN+rVV10 first steps from several poses in our DFT code, 3 runs (110 atoms): 538 to 648 s each on 8 vCPUs (AMD EPYC, Intel Xeon).", "r²SCAN+rVV10 relaxation in our DFT code, 3 runs (110 atoms): 75 to 460 s each on 8 vCPUs (AMD EPYC).", "r²SCAN+rVV10 single point in our DFT code, 3 runs (110 atoms): 349 to 1,225 s each on 8 vCPUs (AMD EPYC, Intel Xeon).", "rev-vdW-DF2 and RPBE single points in our DFT code (110 atoms): 279 s on 8 vCPUs (AMD EPYC).", "run in our DFT code that needed more memory: 839 s on 8 vCPUs (AMD EPYC).", "HSE06 single point in our DFT code (110 atoms): 860 s on 16 vCPUs (AMD EPYC)."]}